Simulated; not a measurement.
{"formula": "Cs3LaNp2Te6", "space_group": "C2/m", "property": "relaxed structure and formation energy", "method": {"name": "r²SCAN+rVV10", "program": "dft", "known_error": "On compounds of Pa to Cm in our tests, with or without rVV10, it missed over 50 measured formation enthalpies by 0.07 to 0.08 eV per atom and 147 volumes by 2.2% on average."}, "notes": ["A learned potential took the relaxation's first steps, and DFT finished it. No distortion of lower symmetry was looked for, except any that an order of spins or orbitals brings, so the crystal may be unstable against one.", "The values with spin–orbit coupling rest on a further run, with no atom moved and the spins started along c. All the others leave it out. With Pa to Cm we haven't tested the coupling's effect on the formation energy against measurement, and it can differ much between functionals and between programs.", "The hull is built from a list of measured and predicted phases of these elements, in the same method. Most of those were relaxed by a learned potential and then loosely by DFT, which in a few left the potential's cell as it was.", "In our tests the cohesive energies of Th to Cm missed by up to 1 eV per atom.", "A label such as Cs1 counts that element's sites, in the structure's order.", "The formation energy is relative to bcc Cs, double hcp La, α-Np and trigonal Te.", "Our list of phases has no other structure of this formula, so none was compared.", "A partly filled 5f shell has several states in r²SCAN, and a calculation can end in one that is up to 0.1 eV per atom above the lowest, with another gap and another ranking of the magnetic orders.", "The moments on neptunium are the spins alone, without the orbital moment, which opposes the spin and is usually as large or larger. The real moments on neptunium, and their order, may be quite different, or they may vanish.", "Neptunium has no stable isotope, so this crystal is radioactive.", "Its gap is called direct or indirect in the zone of the magnetic cell, which is twice as large as the crystal's primitive cell and folds its bands.", "With moments on an open 5f shell, the gap in r²SCAN+rVV10 was typically one to two thirds of HSE06's in our tests, both without spin–orbit coupling, which may narrow them.", "With spin–orbit coupling a gap in r²SCAN+rVV10 is usually too narrow, so it needn't be nearer the real one than the gap without.", "r²SCAN+rVV10 can choose the wrong magnetic order, or give one to a crystal that really has none."], "caution": "Some of these results are doubtful; see the notes after them.", "structure": {"cell": {"a": 8.066, "b": 13.998, "c": 9.265, "beta": 106.98}, "sites": [["Cs", "2a", 0, 0, 0], ["Cs", "4g", 0, 0.3352, 0], ["La", "2d", 0, 0.5, 0.5], ["Np", "4h", 0, 0.1668, 0.5], ["Te", "4i", 0.2265, 0, 0.6958], ["Te", "8j", 0.2349, 0.3309, 0.6969]], "relaxed_in": "r²SCAN+rVV10", "before_relaxation": {"source": "a calculated one from the Alexandria database", "space_group": "C2/m", "cell": {"a": 8.111, "b": 14.048, "c": 9.311, "beta": 106.88}, "sites": [["Cs", "2a", 0, 0, 0], ["Cs", "4g", 0, 0.3354, 0], ["La", "2d", 0, 0.5, 0.5], ["Np", "4h", 0, 0.1669, 0.5], ["Te", "4i", 0.2225, 0, 0.6915], ["Te", "8j", 0.2348, 0.3294, 0.6925]]}}, "values": {"formation_energy_eV_per_atom": -1.549, "energy_above_hull_meV_per_atom": 0, "cohesive_energy_eV_per_atom": 4.17, "band_gap_eV": 1.2, "gap_is_direct": false, "least_direct_gap_eV": 1.27, "density_g_per_cm3": 5.9, "volume_Å3_per_atom": 41.69, "magnetic_order": "antiferromagnetic", "net_moment_μB_per_formula_unit": 0.0, "formation_energy_with_spin_orbit_eV_per_atom": -1.509, "band_gap_with_spin_orbit_eV": 0.86, "dimensions_of_bonding": 3, "is_polar": false, "nearest_neighbours_Å": {"Np–Te": 3.19, "La–Te": 3.24, "Cs–Te": 3.78}, "neighbours": {"Cs1": "6 Te (2 at 3.78 and 4 at 3.82 Å) [CsTe₆ octahedron, angles 75 to 105°]", "Cs2": "6 Te (2 at 3.79, 2 at 3.81 and 2 at 3.82 Å) [CsTe₆ octahedron, angles 75 to 105°]", "La": "6 Te at 3.24 Å [LaTe₆ octahedron, angles 86 to 94°]", "Np": "6 Te at 3.19 Å [NpTe₆ octahedron, angles 86 to 93°]", "Te1": "2 Np at 3.19 Å, 1 La at 3.24 Å and 3 Cs (1 at 3.78 and 2 at 3.81 Å)", "Te2": "2 Np at 3.19 Å, 1 La at 3.24 Å and 3 Cs (1 at 3.79 and 2 at 3.82 Å)"}, "lowest_mixture_of_other_formulas": [{"formula": "CsNpTe2", "space_group": "P6_3/mmc", "share_of_atoms": 0.667, "formation_energy_eV_per_atom": -1.392, "structure_is_from": "Alexandria"}, {"formula": "CsLaTe2", "space_group": "R-3m", "share_of_atoms": 0.333, "formation_energy_eV_per_atom": -1.759, "structure_is_by_analogy": true}]}, "notes_on_the_results": {"notes": ["Through its 6 Te, La shares edges with 6 Np. Through its 6 Te, Np shares edges with 3 La and 3 Np. That count leaves out Cs.", "In its magnetic order, a distortion strains the crystal by up to 0.2%, which is averaged out in the structure that is given.", "Its band edges weren't searched for again with spin–orbit coupling, so its gap with that may be too wide."]}, "run_times": {"relaxation_and_ground_state": ["The learned potential PET-OMat, first guess at the structure, which DFT may not use (12 atoms): 7 s on 4 vCPUs (AMD EPYC).", "r²SCAN+rVV10 single point, 4 runs (12 atoms, spin-polarised): from 74 s to 2.8 min (both of those: 3×3×3 k-mesh, light settings) on 4 vCPUs (Intel Xeon), summing to 7.8 min.", "r²SCAN+rVV10 single point, 10 runs (spin-polarised): from 18 s to 51 s (both of those: 24 atoms, 12 k-points, light settings) on 16 vCPUs, summing to 5.0 min.", "r²SCAN+rVV10 single point, 2 runs (24 atoms, 48 k-points, spin-polarised): 24 to 63 min each on 32 vCPUs (Intel Xeon).", "r²SCAN+rVV10 relaxation, with its SCF unconverged, 5 runs (spin-polarised): from 5.2 min (24 atoms, 12 k-points) to 12 min (24 atoms, 12 k-points, 3 steps) on 16 vCPUs, summing to 37 min.", "r²SCAN+rVV10 relaxation, 3 runs (spin-polarised): from 4.7 min (12 atoms, 100 k-points, 4 steps) to 28 min (12 atoms, 45 k-points, 12 steps) on 16 vCPUs (Intel Xeon), summing to 43 min.", "r²SCAN+rVV10 relaxation, 6 runs (spin-polarised): from 10 min (24 atoms, 12 k-points, 4 steps) to 2.4 h (24 atoms, 48 k-points, 2 steps) on 32 vCPUs, summing to 5.7 h.", "r²SCAN+rVV10 single point with band energies, 3 runs (24 atoms, spin-polarised): from 66 s (8 k-points, bands at 10 k-points) to 2.5 min (48 k-points, bands at 36 k-points) on 16 vCPUs (AMD EPYC), summing to 5.9 min.", "r²SCAN+rVV10+SOC single point with band energies (24 atoms, 8 k-points, bands at 10 k-points): 62 min on 16 vCPUs (AMD EPYC).", "Together these used 269 vCPU-hours."]}}